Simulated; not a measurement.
{"formula": "Zr2FeCo", "space_group": "P4/mmm", "property": "magnetic ground state among collinear orders", "method": {"name": "r²SCAN", "program": "dft", "known_error": "On metals of V to Ni other than oxides and halides in our tests, it told rightly whether a magnet has a net moment or is an antiferromagnet in 82 of 96, made strong magnets' net moments 14% too large on average, and gave moments to 13 of 22 that have no magnetic order. Its competing phases and elements may have used any of our builds. Put on one zero, their energies agreed within 0.13 meV per atom in nine of ten, but about one magnetic run in fifty ended in another state."}, "notes": ["The moments are spins alone, and a site's is that within a sphere whose radius is about 0.4 of its atom's shortest bond.", "The polarisation is averaged over about 0.1 eV.", "Moments that are too large can reverse the polarisation's sign, as they do in iron.", "r²SCAN puts the magnetic metals Cr, Fe and Co too low in energy beside many of their compounds, so one that has been made can seem unstable, most of all where that element is among its competing phases.", "In our tests r²SCAN made most magnetic metals' net moments too large, a few by over half. A weak moment can be several times too large, and even a large one may not be real."], "caution": "Some of these results are doubtful; see the notes after them.", "values": {"magnetic_order": "ferromagnetic", "kind_of_order_is_decided_in_this_method": true, "net_moment_μB_per_formula_unit": 1.34, "magnetisation_T": 0.24, "site_moments_μB": {"Zr": -0.39, "Fe": 1.56, "Co": 1.41}, "spin_polarisation_at_fermi_level_percent": 31, "list_of_orders": [{"order": "parallel spins", "energy_meV_per_magnetic_atom": 0}, {"order": "spins opposed in none of the Co–Fe pairs at 3.20 Å, half of the Fe–Fe pairs at 3.21 Å and half of the Co–Co pairs at 3.21 Å", "energy_meV_per_magnetic_atom": 24}, {"order": "spins opposed in none of the Co–Fe pairs at 3.20 Å, all of the Fe–Fe pairs at 3.21 Å and all of the Co–Co pairs at 3.21 Å", "energy_meV_per_magnetic_atom": 30}, {"order": "Co opposed to Fe (spins opposed in all of the Co–Fe pairs at 3.20 Å, none of the Fe–Fe pairs at 3.21 Å and none of the Co–Co pairs at 3.21 Å) (1.1 μB on Fe)", "energy_meV_per_magnetic_atom": 109}]}, "structure": {"cell": {"a": 4.528, "c": 3.201}, "sites": [["Zr", "2e", 0, 0.5, 0.5], ["Fe", "1a", 0, 0, 0], ["Co", "1c", 0.5, 0.5, 0]], "relaxed_in": "r²SCAN", "starting_structure": "a calculated one from the Alexandria database"}, "ground_state": {"method": "r²SCAN", "program": "dft", "energy_above_hull_meV_per_atom": 52}, "notes_on_the_results": {"notes": ["By their coarse meshes of k-points, the list's energies can be several meV off.", "The opposed moments on Zr are too small to count in the order's name, and over 0.5 μB they would make it ferrimagnetic.", "This is the lowest state found from 19 collinear starts. The list's distances and energies, per Fe or Co atom, are from rougher runs with fewer k-points, on the structure relaxed from parallel spins. With the two compared states relaxed and with the full k-points, the best other state of short period (spins opposed in none of the Co–Fe pairs at 3.20 Å, all of Fe–Fe at 3.21 Å and all of Co–Co at 3.21 Å) lies 27 meV per Fe or Co atom higher. An order that turns over less often, as with two layers up and two down, or unevenly, as with one spin in four, lies closer to parallel spins, at +22 meV per Fe or Co atom with the full k-points, but isn't counted as the best other state. The list leaves out further states, from +42 up."]}}